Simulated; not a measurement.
{"formula": "RuO2", "space_group": "Pa-3", "property": "the elastic constants, and the bulk, shear and Young's moduli, in a hybrid", "method": {"name": "small strains in a hybrid, starting from the crystal as relaxed in r²SCANh", "program": "dft", "run_in": "r²SCANh", "as_run": ["The DFT code strained the relaxed crystal in r²SCANh. Its stresses aren't corrected for its coarse k-mesh, since r²SCAN may not hold this insulator's state."], "in_general": "The crystal is strained slightly along each independent direction, in the hybrid that relaxed it and its own magnetic order. Each cell's atoms are relaxed on a coarse k-mesh, and r²SCAN's change of stress on a fine one corrects for that, except in a magnetic or correlated insulator, or where a strain nearly closes r²SCAN's gap. The moduli are Hill's means at 0 K. The DFT code relaxes the crystal and each strained cell's atoms, and gives the stresses. Our own scripts combine them and fit the constants."}, "notes": ["The DFT code strained the relaxed crystal in r²SCANh. Its stresses aren't corrected for its coarse k-mesh, since r²SCAN may not hold this insulator's state."], "values": {"bulk_modulus_in_GPa": 298, "shear_modulus_in_GPa": 160, "Young's_modulus_in_GPa": 408}, "structure": {"cell": {"a": 4.853}, "sites": [["Ru", "4a", 0, 0, 0], ["O", "8c", 0.3491, 0.3491, 0.3491]], "relaxed_in": "r²SCANh", "starting_structure": "a calculated one from the Materials Project"}, "notes_on_the_results": {"notes": ["Elastic constants in GPa (atoms relaxed under strains of about 1%, averaged over magnetic domains): C₁₁ = 468, C₁₂ = 213, C₄₄ = 186.", "A polycrystal, by Hill's mean: bulk modulus 298 GPa, shear modulus 160 GPa, Young's modulus 408 GPa, Poisson's ratio 0.27."]}, "run_times": {"this_calculation": ["r²SCANh relaxation in a fixed cell for the elastic constants, 7 runs (12 atoms, 5×5×5 k-mesh, spin-polarised): from 5.8 min (4 steps) to 16 min (6 steps) on 16 vCPUs, summing to 71 min."]}}